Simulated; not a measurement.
{"formula": "Pd2PtGa8", "space_group": "C2/m", "property": "optical response and colour of a metal", "method": {"name": "r²SCAN", "program": "dft", "known_error": "In our tests on 21 metals, its reflectance near 633 nm missed the measured one by 4 percentage points in the median, but by 19 to 28 in copper, TiN and AuAl₂, and in an earlier test by 38 in VN."}, "notes": ["The spectrum is that of independent particles, without local fields or spin–orbit coupling. The free electrons' damping isn't calculated, but taken as 0.1 eV. The transitions between bands are smeared by 0.1 eV, and their lifetimes, which would smooth peaks and dips, are left out.", "A reflectance is a flat surface's at normal incidence, and the colour is that of its mirror reflection in daylight. They and ε are means over polarisations. The film is free-standing and has that mean ε, and the sunlight is AM1.5G. The sphere is far smaller than the wavelength, and a value for a range is a mean over photon energy.", "The lowest plasmon is taken as the first energy at which ε₁ rises through zero with an ε₂ under 2, or under 5 if that zero is sharp. The strongest peak of energy loss can lie far higher. Over 8 eV ε₁ often grazes zero, so the plasmon can be many eV wide, and another zero could have counted. Its energy hasn't been tested against measurement."], "structure": {"cell": {"a": 17.327, "b": 4.069, "c": 5.301, "beta": 104.46}, "sites": [["Pd", "4i", 0.312, 0, 0.3666], ["Pt", "2a", 0, 0, 0], ["Ga", "4i", 0.1144, 0, 0.7883], ["Ga", "4i", 0.1416, 0, 0.3165], ["Ga", "4i", 0.2856, 0, 0.8604], ["Ga", "4i", 0.4727, 0, 0.6943]], "relaxed_in": "r²SCAN", "starting_structure": "a calculated one from the Alexandria database"}, "values": {"unscreened_plasma_energy_of_free_electrons_eV": 4.87, "least_unscreened_plasma_energy_over_polarisations_eV": 3.83, "polarisation_of_plasmon_and_onset": "in the direction in which the crystal conducts best", "lowest_plasmon_eV": 14.93, "interband_onset_eV": null, "reflectance_percent": {"450 nm": 63, "550 nm": 65, "633 nm": 68, "650 nm": 68}, "permittivity_at_633_nm": {"ε1": -12, "ε2": 27}, "interband_ε2": {"0.5 eV": 74, "0.75 eV": 66, "1 eV": 57, "1.25 eV": 52, "1.5 eV": 39, "2 eV": 26, "3 eV": 15, "5 eV": 8.1}, "plasmonic_quality_−ε1/ε2_at_633_nm": 0.44, "colour_CIELAB": {"L*": 85, "a*": 1, "b*": 2, "C*": 3}, "sunlight_absorbed_by_an_opaque_piece_percent": 32, "daylight_through_a_10_nm_film_percent": 17, "width_of_hyperbolic_range_eV": 0.0, "absorption_of_a_small_sphere_in_water_um2_per_um3": {"400 to 700 nm": 12, "700 to 1350 nm": 3.0}, "mean_interband_ε2_from_800_to_2500_nm": 57}, "ground_state": {"method": "r²SCAN", "program": "dft", "energy_above_hull_meV_per_atom": 63, "magnetic_order": "none"}, "notes_on_the_results": {"notes": ["The free electrons' plasma energy is 4.87 eV (5.8 along b, 4.8 at 22° from c and 3.8 at 36° from a). The plasmon is given for light polarised in the direction in which the crystal conducts best. With the transitions between bands, the lowest plasmon lies at 14.93 eV, where that polarisation's ε₁ rises through zero and ε₂, with the free electrons' part, is 0.70.", "For light polarised in the direction in which the crystal conducts best, the ε₂ of the transitions between bands is already over 1 at 0.3 eV, the lowest energy that is looked at, so no onset is given. A clear window, in which it stays under 1 just above the plasmon, is looked for only where the plasmon lies under 5 eV.", "At 633 nm, depending on the polarisation, the reflectance runs from 64 to 71%, a contrast of 7 points.", "The absorption of a small sphere of it in water has no strong, clear peak between 0.5 and 5 eV, but rises to 66 μm² per μm³ by 5 eV. The sphere's plasmon needs ε₁ near −3.5 and a small ε₂.", "From 0.51 eV to 1.16 eV, ε₁ is negative for one polarisation and positive for another. But to count as hyperbolic it has to be larger in size than ε₂ in both, and no such range is 0.05 eV wide. Within that stretch it comes nearest at 0.92 eV, where ε is −23 + 64i along b and 13 + 63i along a."]}, "run_times": {"this_property": ["r²SCAN single point with independent-particle optics (11 atoms, 336 k-points, 168-point k-mesh for the optics, 150 bands, k·p interpolation between the k-points): 43 s on 16 vCPUs (AMD EPYC)."]}}